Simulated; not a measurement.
{"formula": "H3S2", "space_group": "P1", "property": "refractive index and optical absorption", "method": {"name": "r²SCAN+rVV10 by independent particles, moved to HSE06's gap, without excitons, local fields, phonons or spin–orbit coupling", "program": "dft", "known_error": "In our tests on three crystals of molecules or rare-gas atoms the refractive index was 6 to 9% too high, partly because their relaxed cells are denser than the measured ones."}, "notes": ["Local fields, which are strong in a molecule or a molecular ion, would lower the index most along its bonds, and can halve the birefringence.", "The onsets rest on HSE06's gap, which is too narrow in such crystals, and leave out excitons, which lower a real edge and so take back much of that error, or reverse it. In our two tests, that gap lay 0.3 and 0.4 eV above the measured edge of absorption.", "Coordinates of k are in the reciprocal axes of the conventional cell.", "The remaining notes are on the crystal's structure and ground state.", "In a crystal of molecules, the gap in r²SCAN+rVV10 was typically 35 to 45% narrower than by G₀W₀ in our tests."], "caution": "The crystal's structure or ground state is in some doubt; see the notes after the results.", "values": {"refractive_index_at_long_wavelengths": 1.84, "electronic_permittivity": 3.37, "refractive_index_at_589_nm": 1.88, "refractive_index_at_589_nm_by_polarisation": {"at 21° from a": 1.77, "at 30° from c": 1.83, "at 45° from b": 2.03}, "birefringence_at_long_wavelengths": 0.225, "birefringence_at_589_nm": 0.259, "abbe_number": 28, "onset_of_direct_absorption_at_1_per_μm_eV": 5.01, "onset_above_band_gap_eV": 0.35, "onset_of_direct_absorption_at_10_per_μm_eV": 5.08, "direct_absorption_at_589_nm_per_μm": 0, "efficiency_of_an_ideal_solar_cell_0.5_μm_thick_by_direct_absorption_percent": 0.0}, "structure": {"cell": {"a": 3.981, "b": 5.351, "c": 7.271, "alpha": 78.53, "beta": 77.27, "gamma": 86.82}, "sites": [["H", "1a", 0, 0, 0], ["H", "1a", -0.3393, 0.3534, 0.6202], ["H", "1a", 0.1437, 0.6819, 0.7154], ["H", "1a", 0.5378, 0.6766, 0.2071], ["H", "1a", 0.6896, 0.8373, 0.7479], ["H", "1a", 0.7204, 0.1923, 0.3938], ["S", "1a", 0.2243, 0.749, 0.2979], ["S", "1a", 0.1733, 0.0901, 0.1141], ["S", "1a", 0.4704, 0.2062, 0.5517], ["S", "1a", 0.8441, 0.6352, 0.8444]], "relaxed_in": "r²SCAN+rVV10", "starting_structure": "a calculated one from the Alexandria database"}, "ground_state": {"method": "r²SCAN+rVV10", "program": "dft", "energy_above_hull_meV_per_atom": 27, "magnetic_order": "none"}, "notes_on_the_results": {"notes": ["Every transition is moved up by 0.91 eV, which makes the least direct gap 5.00 eV, as in HSE06. The band gap in HSE06 is 4.66 eV, and without phonons nothing is absorbed between the two.", "The transition across r²SCAN+rVV10's least direct gap, at a point near k = (0.37, −0.35, 0.49), is weak: its Kane energy 2|p|²/m is 0.11 eV, as a mean over polarisations. The first transition at that point whose mean Kane energy is 1 eV or more lies 0.58 eV higher. But absorption is strong just above that gap, so the transition across the least direct gap doesn't describe the edge.", "The polarisations' onsets lie close together: their spread, from where one reaches 1 per μm to where all do, is 0.07 eV.", "Up to 12 eV, the mean ε₂, smoothed by 0.1 eV, has peaks of 4.3 at 5.6 eV, 5.1 at 7.9 eV and 4.6 at 10.3 eV.", "The remaining notes are on the crystal's structure and ground state.", "The crystal's relaxation moved far from the starting structure."]}, "run_times": {"this_property": ["HSE06 single point with band energies (10 atoms, 36 k-points, bands at 10 k-points): 9 s on 16 vCPUs (Intel Xeon).", "r²SCAN+rVV10 single point with independent-particle optics (10 atoms, 112 k-points, 47 bands, k·p interpolation between the k-points): 42 s on 4 vCPUs (Intel Xeon).", "r²SCAN+rVV10 single point with independent-particle optics (10 atoms, 112 k-points, 1 k-point for the optics, 19 empty bands): 31 s on 4 vCPUs (Intel Xeon).", "Together these used 7.3 vCPU-minutes."]}}